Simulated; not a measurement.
{"formula": "NaInO2", "space_group": "R-3m", "property": "surface energy and band edges", "of": {"face": "(1 0 -1 4)", "termination": "O, with NaIn at 0.11 Å beneath it as cut"}, "method": {"name": "r²SCAN on a slab, with HSE06 for the band edges that are marked so", "program": "dft", "known_error": "In our tests on ten faces, ionisation energies were on average 0.4 eV off in HSE06 and 0.8 in r²SCAN, and up to 1.1 and 1.7 too low (MgO), and seven faces' affinities 0.3 and 0.4 eV off on average, and up to 0.9 and 1.2; the surface energy is untested."}, "notes": ["The band edges are the crystal's own, and leave out the face's states in the gap.", "The cut breaks 9.3 In–O (2.20 Å) and 9.3 Na–O (2.43 Å) bonds per nm², for the two new faces together.", "The slab is bare and stoichiometric. A learned potential (PET-OMat) chose its cut and starting positions, from which r²SCAN relaxed it, with its middle held. A reconstruction may have been missed.", "The remaining notes are on the crystal's structure and ground state.", "The gap in r²SCAN is typically 20 to 30% too narrow, by our tests."], "caution": "The crystal's structure or ground state is in some doubt; see the notes after the results.", "values": {"surface_energy_J_per_m2": 0.79, "ionisation_energy_eV": 5.51, "electron_affinity_eV": 2.82, "ionisation_energy_hse06_eV": 6.12, "electron_affinity_hse06_eV": 2.53, "gap_at_face_eV": 2.46, "filled_surface_states_above_valence_top_eV": 0.23, "tensile_surface_stress_averaged_over_directions_N_per_m": 2.0, "outer_atoms_move_out_from_slab_middle_A": {"O": 0.0}}, "structure": {"cell": {"a": 3.241, "c": 16.317}, "sites": [["Na", "3a", 0, 0, 0], ["In", "3b", 0, 0, 0.5], ["O", "6c", 0, 0, 0.2381]], "relaxed_in": "r²SCAN", "starting_structure": "a calculated one from the Materials Project", "slab": {"atoms": 40, "thickness_A": 23.1, "surface_cell": {"a": 3.24, "b": 6.6, "gamma": 90.0}}}, "ground_state": {"method": "r²SCAN", "program": "dft", "energy_above_hull_meV_per_atom": 0, "magnetic_order": "none"}, "notes_on_the_results": {"notes": ["The remaining notes are on the crystal's structure and ground state.", "Learned potentials relaxed some other structures of this formula and put them higher, and DFT didn't calculate them, so one may still be lower."]}, "run_times": {"this_property": ["The learned potential PET-OMat, first guess at the structure, which DFT may not use (4 atoms): 8 s on 4 vCPUs (Intel Xeon).", "The learned potential PET-OMat, screening and relaxations of candidate slabs, 3 runs (at most 128 atoms): from 27 s (1 face) to 1.7 min (13 faces) on 16 vCPUs, summing to 2.9 min.", "r²SCAN relaxation in a fixed cell (28 atoms, 15 k-points, cell with vacuum, 4 steps): 21 s on 4 vCPUs (Intel Xeon 6975P-C).", "r²SCAN single point (28 atoms, 28 k-points, cell with vacuum): 5 s on 16 vCPUs (AMD EPYC).", "r²SCAN single point (4 atoms, 308 k-points): 5 s on 4 vCPUs (AMD EPYC 9R45).", "r²SCAN relaxation in a fixed cell, 5 runs (cell with vacuum): from 8 s (24 atoms, 15 k-points, 5 steps) to 22 s (64 atoms, 9 k-points, 4 steps) on 16 vCPUs (AMD EPYC), summing to 71 s.", "r²SCAN single point, 5 runs (cell with vacuum): from 11 s (32 atoms, 28 k-points) to 30 s (48 atoms, 16 k-points) on 16 vCPUs (AMD EPYC), summing to 91 s.", "r²SCAN single point, 5 runs: from 9 s (8 atoms, 140 k-points) to 23 s (24 atoms, 28 k-points, cell with vacuum) on 4 vCPUs (AMD EPYC), summing to 66 s.", "r²SCAN single point with band energies, 3 runs (cell with vacuum): from 20 s (32 atoms, 28 k-points, bands at 37 k-points) to 66 s (64 atoms, 16 k-points, bands at 29 k-points) on 16 vCPUs (AMD EPYC), summing to 1.9 min.", "r²SCAN single point with band energies (4 atoms, 196 k-points, bands at 1 k-point): 5 s on 4 vCPUs (AMD EPYC).", "HSE06 single point with band energies (4 atoms, 196 k-points, bands at 2 k-points): 8 s on 16 vCPUs (AMD EPYC).", "HSE06 single point, 3 runs (cell with vacuum): from 19 s (24 atoms, 12 k-points) to 50 s (48 atoms, 6 k-points) on 16 vCPUs (AMD EPYC), summing to 89 s.", "Together these used 2.6 vCPU-hours.", "These runs were for 3 cuts of its faces together."]}}